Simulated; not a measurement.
{"formula": "In4SnGeS8", "space_group": "R3m", "property": "relaxed structure and formation energy", "method": {"name": "r²SCAN+rVV10", "program": "dft"}, "notes": ["A learned potential took the relaxation's first steps, and DFT finished it. No distortion of lower symmetry was looked for, except any that an order of spins or orbitals brings, so the crystal may be unstable against one.", "The values with spin–orbit coupling rest on a further run, with no atom moved. All the others leave it out.", "The hull is built from a list of measured and predicted phases of these elements, in the same method. Most of those were relaxed by a learned potential and then loosely by DFT, which in a few left the potential's cell as it was.", "The states at the Fermi level are averaged over about 0.1 eV.", "A label such as In1 counts that element's sites, in the structure's order.", "Our list of phases has no other structure of this formula, so none was compared."], "values": {"formation_energy_eV_per_atom": -0.563, "energy_above_hull_meV_per_atom": 108, "cohesive_energy_eV_per_atom": 3.62, "band_gap_eV": 0.0, "states_at_fermi_level_per_eV_per_atom": 0.17, "unenhanced_sommerfeld_coefficient_mJ_per_K2_per_mol_of_atoms": 0.4, "density_g_per_cm3": 4.45, "volume_Å3_per_atom": 24.18, "magnetic_order": "none", "formation_energy_with_spin_orbit_eV_per_atom": -0.56, "band_gap_with_spin_orbit_eV": 0.0, "states_at_fermi_level_with_spin_orbit_per_eV_per_atom": 0.17, "dimensions_of_bonding": 3, "is_polar": true, "nearest_neighbours_Å": {"Ge–S": 2.41, "In–S": 2.5, "Sn–S": 2.81}, "neighbours": {"In1": "4 S (3 at 2.50 and 1 at 2.70 Å) [InS₄ tetrahedron]", "In2": "6 S at 2.56 to 2.70 Å [InS₆ octahedron, angles 85 to 96°]", "Sn": "6 S (3 at 2.81 and 3 at 2.86 Å) [SnS₆ octahedron, angles 80 to 97°]", "Ge": "4 S (3 at 2.41 and 1 at 2.89 Å) [GeS₄, with angles of 104 and 114°]", "S1": "3 In at 2.56 Å and 1 Ge at 2.89 Å", "S2": "4 In at 2.70 Å", "S3": "3 In (1 at 2.50 and 2 at 2.68 Å) and 1 Sn at 2.81 Å", "S4": "1 Ge at 2.41 Å, 2 In at 2.62 Å and 1 Sn at 2.86 Å"}, "shortest_distances_of_other_pairs_Å": {"In–In": 3.78, "In–Sn": 3.86}, "lowest_mixture_of_other_formulas": [{"formula": "In2S3", "space_group": "I4_1/amd", "share_of_atoms": 0.595, "formation_energy_eV_per_atom": -0.772, "structure_is_from": "the Materials Project"}, {"formula": "InGeS3", "space_group": "R-3", "share_of_atoms": 0.238, "formation_energy_eV_per_atom": -0.574, "structure_is_from": "our own calculations"}, {"formula": "SnS", "space_group": "Pnma", "share_of_atoms": 0.143, "formation_energy_eV_per_atom": -0.522, "structure_is_from": "the Materials Project"}, {"formula": "Ge", "share_of_atoms": 0.024}], "energy_above_that_mixture_meV_per_atom": 108}, "structure": {"cell": {"a": 7.689, "c": 19.834}, "sites": [["In", "3a", 0, 0, 0], ["In", "9b", 0.164, 0.836, 0.4553], ["Sn", "3a", 0, 0, 0.6156], ["Ge", "3a", 0, 0, 0.2421], ["S", "3a", 0, 0, 0.3877], ["S", "3a", 0, 0, 0.8639], ["S", "9b", 0.1571, 0.8429, 0.7102], ["S", "9b", 0.1653, 0.8347, 0.1924]], "relaxed_in": "r²SCAN+rVV10", "before_relaxation": {"source": "a calculated one from the Alexandria database", "space_group": "R3m", "cell": {"a": 7.819, "c": 19.934}, "sites": [["In", "3a", 0, 0, 0], ["In", "9b", 0.1636, 0.8364, 0.4549], ["Sn", "3a", 0, 0, 0.616], ["Ge", "3a", 0, 0, 0.2415], ["S", "3a", 0, 0, 0.386], ["S", "3a", 0, 0, 0.8624], ["S", "9b", 0.157, 0.843, 0.7103], ["S", "9b", 0.1682, 0.8318, 0.1935]]}}, "notes_on_the_results": {"notes": ["Through its 4 S, In1 shares corners with 9 In (In–S–In 123 to 124°) and 3 Sn. Through its 6 S, In2 shares edges with 4 In and 2 Sn, and corners with 3 In (In–S–In 123 to 124°) and 3 Ge. Through its 6 S, Sn shares edges with 6 In, and corners with 3 In and 3 Ge. Through its 4 S, Ge shares corners with 9 In and 3 Sn.", "The formation energy is relative to fcc In, grey Sn, diamond Ge and orthorhombic S₈.", "No moments survive from a start with parallel spins.", "Its electrons could fill whole bands, but these overlap the next by at least 0.72 eV."], "on_the_method": {"known_error": "On compounds with a large volume per atom in our tests, it missed measured formation enthalpies by 0.06 eV per atom and volumes by 1.7% on average. Its competing phases and elements may have used any of our builds. Put on one zero, their energies agreed within 0.13 meV per atom in nine of ten, but about one magnetic run in fifty ended in another state."}}, "run_times": {"relaxation_and_ground_state": ["The learned potential PET-MAD, first guess at the structure, which DFT may not use (14 atoms): 14 s on 4 vCPUs (AMD EPYC).", "r²SCAN+rVV10 single point, 2 runs (14 atoms): 13 s (100 k-points, light settings) and 15 s (3×3×3 k-mesh, spin-polarised) on 4 vCPUs (AMD EPYC).", "r²SCAN+rVV10 single point, 2 runs (14 atoms): 9 s (100 k-points, spin-polarised, light settings) and 11 s (320 k-points) on 16 vCPUs (AMD EPYC).", "r²SCAN+rVV10 relaxation (14 atoms, 5×5×5 k-mesh, 7 steps): 12 s on 16 vCPUs (AMD EPYC).", "r²SCAN+rVV10 single point with band energies (14 atoms, 5×5×5 k-mesh, bands at 90 k-points): 11 s on 16 vCPUs (AMD EPYC).", "r²SCAN+rVV10 single point with density of states (14 atoms, 4×4×4 k-mesh, 8×8×8 k-mesh for the density of states): 14 s on 16 vCPUs (AMD EPYC).", "r²SCAN+rVV10+SOC single point with density of states (14 atoms, 4×4×4 k-mesh, 8×8×8 k-mesh for the density of states): 30 s on 16 vCPUs (AMD EPYC).", "Together these used 26 vCPU-minutes."]}}